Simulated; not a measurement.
{"formula": "Sr5IrSnN2", "space_group": "P4/mmm", "property": "orbital make-up of the electronic states", "method": {"name": "r²SCAN+rVV10, with Löwdin's projections of the states", "program": "our DFT code", "known_error": "In our tests on 61 crystals, our DFT code and VASP agreed within 0.05 eV on a centre and 1 point on a share nine times in ten, but another choice of orbitals often changes a share by 10 to 60% of itself, and typically moves a centre by 0.1 eV, or by 0.3 for an early metal's d and 0.7 for a metal's p."}, "notes": ["Our DFT code projects the states on free atoms' orbitals, made orthogonal by Löwdin's method, and our own script averages over energy, so counts and shares are approximate.", "A shell's centre is the mean energy of the middle 80% of its filled states, over all its element's atoms, and its marks are the means around their 10% and 90% points. Its count includes its share of the bonds, so a formally empty shell has one too.", "What a shell has below the lowest energy that is counted, as in the 2s bands of N, O and F, is left out, so its count can be short.", "Energies are from the Fermi level, and states are counted down to −12 eV, or −17 for Sn 5s. A shell may have gaps between its marks, so its centre is a mean and needn't be a level. Weight in a distant band can pull a mark far out, and the centre too.", "Densities of states are of both spins, and are converged to about 5%, except beside narrow peaks and in dips. Those at the Fermi level are averaged over about 0.1 eV, so beside a steep edge they take in its tail.", "The rest of the states lies in shells that aren't named, such as most elements' outer s, or in no orbital, as between the atoms. Most metals' empty p shells aren't projected on, so their neighbours' counts and shares take in part of that weight.", "The empty d shell of Sr is projected on for the shares, and not for the counts.", "The d shell of Sr is wide enough to take in part of the neighbours' states, so its weight at the Fermi level can be too high.", "These states are calculated without spin–orbit coupling, which would split Ir 5d and Sn 5p.", "The remaining notes are on the crystal's structure and ground state.", "The magnetic orders were compared without spin–orbit coupling, which is strong on Ir, and can change which is lowest.", "r²SCAN+rVV10 can give a metal moments that are too large, or that the real one lacks, and can choose the wrong order."], "values": {"filled_shells": {"Ir 5d": {"electrons_per_atom": 7.7, "centre_eV": -3.05, "lower_mark_eV": -5.2, "upper_mark_eV": -1.2}, "Sn 5s": {"electrons_per_atom": 1.7, "centre_eV": -6.58, "lower_mark_eV": -6.8, "upper_mark_eV": -5.9}, "Sn 5p": {"electrons_per_atom": 4.4, "centre_eV": -1.19, "lower_mark_eV": -1.7, "upper_mark_eV": -0.5}, "N 2p": {"electrons_per_atom": 4.5, "centre_eV": -3.4, "lower_mark_eV": -5.4, "upper_mark_eV": -1.3}}, "states_at_the_fermi_level_per_eV_per_atom": 0.15, "mean_states_per_eV_per_atom_in_ranges_from_the_fermi_level": {"−1.5 to 0 eV": 0.53, "−0.3 to 0 eV": 0.23, "0 to 0.3 eV": 0.16, "0 to 1.5 eV": 0.42}, "shares_at_the_fermi_level_percent": {"Sr 4d": 63, "Sn 5p": 7, "Ir 5d": 5, "N 2p": 4, "Sn 5s": 1, "the rest": 21}, "states_at_the_fermi_level_per_eV_per_atom_of_its_element": {"Sr 4d": 0.17, "Ir 5d": 0.066, "Sn 5s": 0.008, "Sn 5p": 0.095, "N 2p": 0.027}}, "structure": {"cell": {"a": 5.279, "c": 8.908}, "sites": [["Sr", "1a", 0, 0, 0], ["Sr", "4i", 0, 0.5, 0.2838], ["Ir", "1b", 0, 0, 0.5], ["Sn", "1c", 0.5, 0.5, 0], ["N", "2g", 0, 0, 0.2838]], "relaxed_in": "r²SCAN+rVV10", "starting_structure": "a calculated one from the Alexandria database"}, "ground_state": {"method": "r²SCAN+rVV10", "program": "our DFT code", "energy_above_hull_meV_per_atom": 15, "magnetic_order": "antiferromagnetic"}, "notes_on_the_results": {"notes": ["Within 1.5 eV of the Fermi level the density of states, per eV and atom and averaged over about 0.1 eV, is highest (0.99) at −0.55 eV. It stays above half of that from −0.78 to −0.38 eV. Within 1.5 eV of the Fermi level it is lowest (0.15) at +0.10 eV."]}, "run_times": {"this_property": ["Our DFT code, r²SCAN+rVV10 single point with density of states, 2 runs (18 atoms, 147 k-points, 676-point k-mesh for the density of states, spin-polarised): 59 to 64 s each on 16 vCPUs (AMD EPYC).", "Of these, the runs added for the analysis of the shells (methods run: r²SCAN+rVV10) used 17 vCPU-minutes.", "Of these, the runs added for the analysis of the Fermi level (methods run: r²SCAN+rVV10) used 16 vCPU-minutes.", "A calculation may also rest on runs that weren't added for it."]}}